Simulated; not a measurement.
{"formula": "La3MgPd2", "space_group": "P4/mmm", "property": "electric field gradients and quadrupole couplings", "method": {"name": "r²SCAN", "program": "our DFT code", "known_error": "In our tests on 74 crystals, 83 quadrupole couplings of various elements lay typically 10% from the measured ones, and within 25% four times in five, though small ones can be far off."}, "notes": ["The gradients are for atoms at rest. Vzz is the tensor's principal value of largest size. A coupling is the size of eQVzz/h, for the isotope's tabulated quadrupole moment Q (Stone, IAEA, INDC(NDS)-0833, 2021). A site's number counts its element's sites in the structure's order.", "The gradient at Pd is what is left of large parts that cancel. In our repeats of gradients over 0.3 × 10²¹ V/m² that passed our other checks, our DFT code's and VASP's sizes differed by over a quarter at 3 of 36 sites of Pd and 12 of 55 of Pt."], "caution": "Some of these results are doubtful; see the notes after them.", "values": {"sites": {"La1": {"Vzz_1e21_V_per_m2": 5.43, "asymmetry": 0.0, "Vzz_axis": "along c (towards a neighbouring La)", "isotope": "139La", "quadrupole_coupling_size_MHz": 27.0, "highest_NQR_line_MHz": 5.79}, "La2": {"Vzz_1e21_V_per_m2": -0.36, "asymmetry": 0.0, "Vzz_axis": "along c", "isotope": "139La", "quadrupole_coupling_size_MHz": 1.81, "highest_NQR_line_MHz": 0.388}, "Mg": {"Vzz_1e21_V_per_m2": 0.13, "asymmetry": 0.0, "isotope": "25Mg", "quadrupole_coupling_size_MHz": 0.626, "highest_NQR_line_MHz": 0.188}, "Pd": {"Vzz_1e21_V_per_m2": -0.92, "asymmetry": 0.0, "isotope": "105Pd", "quadrupole_coupling_size_MHz": 14.7, "highest_NQR_line_MHz": 4.4}}}, "structure": {"cell": {"a": 3.726, "c": 11.706}, "sites": [["La", "1a", 0, 0, 0], ["La", "2g", 0, 0, 0.3025], ["Mg", "1d", 0.5, 0.5, 0.5], ["Pd", "2h", 0.5, 0.5, 0.1598]], "relaxed_in": "r²SCAN", "starting_structure": "a calculated one from the Alexandria database"}, "ground_state": {"method": "r²SCAN", "program": "our DFT code", "energy_above_hull_meV_per_atom": 90, "magnetic_order": "none"}, "notes_on_the_results": {"notes": ["At Mg and Pd, a coarser mesh of k-points may change the gradient by up to a quarter, or by 0.04 × 10²¹ V/m² where it is small."]}, "run_times": {"this_property": ["Our DFT code, r²SCAN single point with electric field gradients (6 atoms, 2,420 k-points): 11 s on 16 vCPUs (AMD EPYC).", "Our DFT code, r²SCAN single point with electric field gradients (6 atoms, 1,152 k-points): 21 s on 4 vCPUs (AMD EPYC).", "Together these used 4.3 vCPU-minutes."]}}